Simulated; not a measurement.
{"formula": "NiP3", "space_group": "Im-3", "property": "relaxed structure and formation energy", "method": {"name": "r²SCAN", "program": "dft", "known_error": "On compounds other than oxides and halides in our tests, it missed measured formation enthalpies by 0.06 eV per atom and volumes by 1.6% on average. Its competing phases and elements may have used any of our builds. Put on one zero, their energies agreed within 0.13 meV per atom in nine of ten, but about one magnetic run in fifty ended in another state."}, "notes": ["A learned potential took the relaxation's first steps, and DFT finished it. No distortion of lower symmetry was looked for, except any that an order of spins or orbitals brings, so the crystal may be unstable against one.", "The hull is built from a list of measured and predicted phases of these elements, in the same method. Most of those were relaxed by a learned potential and then loosely by DFT, which in a few left the potential's cell as it was.", "In our tests the cohesive energies of 22 transition metals missed by 0.4 eV per atom on average, and a compound carries its elements' errors in proportion.", "The states at the Fermi level are averaged over about 0.1 eV.", "The formation energy is relative to ferromagnetic fcc Ni and black P (measured enthalpies usually start from red P or else from white P, which lies higher).", "Our list of phases has no other structure of this formula, so none was compared."], "values": {"formation_energy_eV_per_atom": -0.333, "energy_above_hull_meV_per_atom": 0, "cohesive_energy_eV_per_atom": 4.04, "band_gap_eV": 0.0, "states_at_fermi_level_per_eV_per_atom": 0.48, "unenhanced_sommerfeld_coefficient_mJ_per_K2_per_mol_of_atoms": 1.13, "density_g_per_cm3": 4.25, "volume_Å3_per_atom": 14.81, "magnetic_order": "none", "dimensions_of_bonding": 3, "is_polar": false, "nearest_neighbours_Å": {"P–P": 2.22, "Ni–P": 2.28}, "neighbours": {"Ni": "6 P at 2.28 Å [NiP₆ octahedron, angles 83 to 97°]", "P": "2 P at 2.22 and 2.25 Å and 2 Ni at 2.28 Å"}, "shortest_distances_of_other_pairs_Å": {"Ni–Ni": 3.9}, "lowest_mixture_of_other_formulas": [{"formula": "NiP2", "space_group": "Pnnm", "share_of_atoms": 0.75, "formation_energy_eV_per_atom": -0.436, "structure_is_by_analogy": true}, {"formula": "P", "share_of_atoms": 0.25}], "energy_above_that_mixture_meV_per_atom": -6}, "measured": ["Measured at an unlisted temperature: a = 7.816 Å (Jeitschko et al., Zeitschrift für anorganische und allgemeine Chemie 626, 1112, 2000; COD 1526484). The relaxed volume is 0.8% smaller. In the measured cell, the relaxed fractional coordinates put every atom within 0.01 Å of its measured place.", "Measurements find no magnetic order, down to 2 K, by SQUID magnetometry (Zeppenfeld and Jeitschko, Journal of Physics and Chemistry of Solids, 1993).", "Measured: density 4.16 g/cm³ (pycnometry).", "Measured: density 4.19 g/cm³.", "Measured: formation enthalpy -48 kcal/mol (298 K).", "Measured: formation enthalpy -37.7 kcal/mol (298 K).", "Measured: formation enthalpy -39.318 kcal/mol (298 K).", "Measured: volume 14.92 Å³/atom (diffraction)."], "structure": {"cell": {"a": 7.796}, "sites": [["Ni", "8c", 0.25, 0.25, 0.25], ["P", "24g", 0, 0.1425, 0.3558]], "relaxed_in": "r²SCAN", "before_relaxation": {"source": "a measured one from the Crystallography Open Database", "space_group": "Im-3", "cell": {"a": 7.816}, "sites": [["Ni", "8c", 0.25, 0.25, 0.25], ["P", "24g", 0, 0.1423, 0.3553]]}}, "notes_on_the_results": {"notes": ["Through its 6 P, Ni shares corners with 6 Ni (Ni–P–Ni 118°).", "The NiP₂ in the mixture lies 20 meV per atom below a measured form, which is in space group C2/c (COD 1526196).", "The relaxed crystal is itself among the listed phases, one from the Materials Project, and the Materials Project or the COD lists a sample in its space group.", "No lower state came from starting with parallel or opposed spins."]}, "run_times": {"relaxation_and_ground_state": ["r²SCAN single point, 6 runs (16 atoms): from 7 s (6×6×6 k-mesh, light settings) to 21 s (6×6×6 k-mesh, spin-polarised, light settings) on 4 vCPUs (AMD EPYC), summing to 95 s.", "r²SCAN single point, 3 runs (spin-polarised, light settings): from 11 s to 17 s (both of those: 32 atoms, 108 k-points) on 16 vCPUs (AMD EPYC), summing to 43 s.", "r²SCAN relaxation (16 atoms, 6×6×6 k-mesh, 5 steps): 8 s on 16 vCPUs (AMD EPYC).", "r²SCAN single point with band energies (16 atoms, 6×6×6 k-mesh, bands at 57 k-points): 7 s on 16 vCPUs (AMD EPYC).", "Together these used 22 vCPU-minutes."]}}